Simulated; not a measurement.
{"formula": "SiO2", "space_group": "C2/c", "property": "orbital make-up of the electronic states", "method": {"name": "r²SCAN, with Löwdin's projections of the states", "program": "our DFT code", "known_error": "In our tests on 61 crystals, our DFT code and VASP agreed within 0.05 eV on a centre and 1 point on a share nine times in ten, but another choice of orbitals often changes a share by 10 to 60% of itself, and typically moves a centre by 0.1 eV, or by 0.3 for an early metal's d and 0.7 for a metal's p."}, "notes": ["Our DFT code projects the states on free atoms' orbitals, made orthogonal by Löwdin's method, and our own script averages over energy, so counts and shares are approximate.", "A shell's centre is the mean energy of the middle 80% of its filled states, over all its element's atoms, and its marks are the means around their 10% and 90% points. Its count includes its share of the bonds, so a formally empty shell has one too.", "What a shell has below the lowest energy that is counted, as in the 2s bands of N, O and F, is left out, so its count can be short.", "Energies are from the valence-band top, and states are counted down to −12 eV. A shell may have gaps between its marks, so its centre is a mean and needn't be a level. Weight in a distant band can pull a mark far out, and the centre too.", "The shares of the highest filled and the lowest empty state are means over any states that are degenerate with them. Those within 0.3 eV can differ, since a flatter band nearby can outweigh that state.", "The remaining notes are on the crystal's structure and ground state.", "A crystal with this formula and space group has been made, but this one began from another, predicted structure, and needn't have the same arrangement of atoms.", "The gap in r²SCAN is typically 20 to 30% too narrow, by our tests."], "caution": "Some of these results are doubtful; see the notes after them.", "structure": {"cell": {"a": 8.9, "b": 4.856, "c": 8.703, "beta": 112.85}, "sites": [["Si", "8f", 0.1877, 0.1343, 0.8132], ["O", "4c", 0.25, 0.25, 0], ["O", "4e", 0, 0.962, 0.25], ["O", "8f", 0.2028, 0.3708, 0.6894]], "relaxed_in": "r²SCAN", "starting_structure": "a calculated one from the Alexandria database"}, "values": {"filled_shells": {"Si 3p": {"electrons_per_atom": 0.9, "centre_eV": -4.53, "lower_mark_eV": -6.8, "upper_mark_eV": -1.8}, "O 2p": {"electrons_per_atom": 5.2, "centre_eV": -2.64, "lower_mark_eV": -6.7, "upper_mark_eV": -0.4}}, "shares_within_0.3_eV_of_the_valence_band_top_percent": {"O 2p": 98, "Si 3p": 1, "the rest": 1}, "shares_within_0.3_eV_of_the_conduction_band_bottom_percent": {"Si 3p": 6, "O 2p": 2, "the rest": 92}, "shares_of_the_highest_filled_state_percent": {"O 2p": 99, "the rest": 1}, "shares_of_the_lowest_empty_state_percent": {"O 2p": 2, "the rest": 98}}, "ground_state": {"method": "r²SCAN", "program": "our DFT code", "energy_above_hull_meV_per_atom": 9, "magnetic_order": "none"}, "notes_on_the_results": {"notes": ["The rest of the states lies in shells that aren't named, such as most elements' outer s, or in no orbital, as between the atoms. At the conduction-band bottom it is so large that the named shells are a poor description.", "The remaining notes are on the crystal's structure and ground state.", "The crystal lies 9 meV per atom above another structure of this formula, a measured one (COD 9005017) in space group P3_221."]}, "run_times": {"this_property": ["Our DFT code, r²SCAN single point with density of states (12 atoms, 6×6×6 k-mesh, 14×14×14 k-mesh for the density of states): 31 s on 16 vCPUs (Intel Xeon)."]}}